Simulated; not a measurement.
{"formula": "ZrRu5Al4", "space_group": "P4/mmm", "property": "optical response and colour of a metal", "method": {"name": "r²SCAN", "program": "dft", "known_error": "In our tests on 21 metals, its reflectance near 633 nm missed the measured one by 4 percentage points in the median, but by 19 to 28 in copper, TiN and AuAl₂, and in an earlier test by 38 in VN."}, "notes": ["The spectrum is that of independent particles, without local fields or spin–orbit coupling. The free electrons' damping isn't calculated, but taken as 0.1 eV. The transitions between bands are smeared by 0.1 eV, and their lifetimes, which would smooth peaks and dips, are left out.", "A reflectance is a flat surface's at normal incidence, and the colour is that of its mirror reflection in daylight. They and ε are means over polarisations. The film is free-standing and has that mean ε, and the sunlight is AM1.5G. The sphere is far smaller than the wavelength, and a value for a range is a mean over photon energy. The dip is the lowest clear local minimum from 390 to 750 nm, and its place is only rough.", "The lowest plasmon is taken as the first energy at which ε₁ rises through zero with an ε₂ under 2, or under 5 if that zero is sharp. The strongest peak of energy loss can lie far higher. Over 8 eV ε₁ often grazes zero, so the plasmon can be many eV wide, and another zero could have counted. Its energy hasn't been tested against measurement."], "structure": {"cell": {"a": 3.065, "c": 15.021}, "sites": [["Zr", "1a", 0, 0, 0], ["Ru", "1d", 0.5, 0.5, 0.5], ["Ru", "2h", 0.5, 0.5, 0.1106], ["Ru", "2h", 0.5, 0.5, 0.3054], ["Al", "2g", 0, 0, 0.2096], ["Al", "2g", 0, 0, 0.4029]], "relaxed_in": "r²SCAN", "starting_structure": "a calculated one from the Alexandria database"}, "values": {"unscreened_plasma_energy_of_free_electrons_eV": 5.74, "least_unscreened_plasma_energy_over_polarisations_eV": 4.32, "polarisation_of_plasmon_and_onset": "across c", "lowest_plasmon_eV": 22.36, "interband_onset_eV": null, "reflectance_percent": {"450 nm": 45, "550 nm": 40, "633 nm": 37, "650 nm": 37}, "permittivity_at_633_nm": {"ε1": 3.3, "ε2": 9.6}, "dip_in_reflectance": {"wavelength_nm": 650, "reflectance_percent": 37}, "interband_ε2": {"0.5 eV": 69, "0.75 eV": 23, "1 eV": 11, "1.25 eV": 8.1, "1.5 eV": 6.7, "2 eV": 9.5, "3 eV": 13, "5 eV": 8.4}, "colour_CIELAB": {"L*": 69, "a*": -2, "b*": -5, "C*": 5}, "sunlight_absorbed_by_an_opaque_piece_percent": 41, "daylight_through_a_10_nm_film_percent": 35, "width_of_hyperbolic_range_eV": 0.0, "absorption_of_a_small_sphere_in_water_um2_per_um3": {"400 to 700 nm": 15, "700 to 1350 nm": 9.8}, "mean_interband_ε2_from_800_to_2500_nm": 18}, "ground_state": {"method": "r²SCAN", "program": "dft", "energy_above_hull_meV_per_atom": 45, "magnetic_order": "none"}, "notes_on_the_results": {"notes": ["The free electrons' plasma energy is 5.74 eV (6.3 across c and 4.3 along c). The plasmon is given for light polarised across c, where the crystal conducts best. That polarisation's ε₁ first rises through zero at 1.72 eV, but with an ε₂ of 7.7 that is too damped to count as a plasmon. The lowest zero that is sharp, or has little loss, is the plasmon at 22.36 eV.", "Up to 8 eV, the mean ε₂ of the transitions between bands has local peaks of 14 at 2.6 eV and 8.4 at 6.6 eV. For light polarised across c, the ε₂ of the transitions between bands is already over 1 at 0.3 eV, the lowest energy that is looked at, so no onset is given. A clear window, in which it stays under 1 just above the plasmon, is looked for only where the plasmon lies under 5 eV.", "Between 0.5 and 5 eV, a small sphere of it in water absorbs with its most prominent peak at 1.65 eV, where its cross-section for each volume is 24 μm² per μm³ and ε is −5.3 + 6.8i for the polarisation that absorbs most. By 5 eV that cross-section has risen further, to 62. The sphere's plasmon needs ε₁ near −3.5 and a small ε₂.", "From 6.50 eV to 6.74 eV, ε₁ is negative for one polarisation and positive for another, and that is the widest of several such stretches. But to count as hyperbolic it has to be larger in size than ε₂ in both, and no such range is 0.05 eV wide. Within that stretch it comes nearest at 6.64 eV, where ε is 0.76 + 8.3i across c and −0.32 + 7.3i along c."]}, "run_times": {"this_property": ["r²SCAN single point with independent-particle optics (10 atoms, 392 k-points, 128 bands, k·p interpolation between the k-points): 1.7 min on 4 vCPUs (Intel Xeon)."]}}